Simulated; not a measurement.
{"formula": "CaRuSi3", "space_group": "I4mm", "property": "Mössbauer parameters", "of": {"nucleus": "99Ru"}, "method": {"name": "r²SCAN", "program": "dft", "known_error": "In our tests its isomer shifts missed 11 measured ones by 0.06 mm/s on average, of a range of 1.9."}, "notes": ["The parameters are for atoms at rest. Velocities are for the γ ray of 89.4 keV. The coupling is eQVzz, for the excited level's tabulated quadrupole moment Q of +231 mb (Stone, IAEA, INDC(NDS)-0833, 2021).", "The isomer shift is against Ru metal, from the density at the nucleus by a straight line that is fitted to the measured shifts of 11 sites. Four of those are complex ions, which we calculated in salts of our own choice. We haven't compared this nucleus's calculated couplings with measured ones."], "structure": {"cell": {"a": 4.114, "c": 10.134}, "sites": [["Ca", "2a", 0, 0, 0], ["Ru", "2a", 0, 0, 0.3487], ["Si", "2a", 0, 0, 0.5845], ["Si", "4b", 0, 0.5, 0.2369]], "relaxed_in": "r²SCAN", "starting_structure": "a calculated one from the Alexandria database"}, "values": {"sites": {"Ru": {"isomer_shift_mm_per_s": -0.11, "quadrupole_coupling_mm_per_s": -0.28, "Vzz_1e21_V_per_m2": -3.56, "asymmetry": 0, "Vzz_axis": "along c (towards a neighbouring Si)"}}}, "ground_state": {"method": "r²SCAN", "program": "dft", "energy_above_hull_meV_per_atom": 92, "magnetic_order": "none"}, "notes_on_the_results": {"notes": ["By Löwdin's projections, Ru's d orbitals hold 7.66 electrons, and dxy + dx²−y² − (dxz + dyz)/2 − dz² is +0.07, with z along the axis of Vzz. These counts move charge from anions to cations, so they compare only between sites with like neighbours, and to about 0.03 electron. A positive imbalance makes Vzz more positive, but uneven p orbitals, which aren't counted, often outweigh it."]}, "run_times": {"this_property": ["r²SCAN single point with electric field gradients, 2 runs (5 atoms): 17 s (2,304 k-points) and 28 s (4,608 k-points) on 4 vCPUs (AMD EPYC).", "r²SCAN single point (5 atoms, 1,125 k-points): 9 s on 4 vCPUs (AMD EPYC).", "Together these used 3.6 vCPU-minutes."]}}